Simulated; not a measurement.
{"formula": "AgTaWO6", "space_group": "R3", "property": "lattice thermal conductivity", "of": {"temperature_K": 600}, "method": {"name": "the phonons' Boltzmann equation with three-phonon, four-phonon and isotope scattering, and wave-like tunnelling between branches, on forces from r²SCAN", "program": "The DFT code, phono3py 4.13 and FourPhonon 1.3, with our own scripts for the force constants", "known_error": "In our test of r²SCAN near 300 K on 7 crystals with such strongly damped phonons, it was typically a factor of 1.4 from the measured value, and mostly too low."}, "notes": ["The crystal is taken as perfectly ordered, and any mixing of its elements on one kind of site, as in a solid solution, would usually lower the conductivity, and greatly if their masses differ widely.", "The conductivity is a mean over directions, for the perfect lattice as it is at 0 K, whether or not that survives to this temperature.", "The force constants were fitted to the forces in 158 randomly displaced supercells, with Born charges found by perturbation theory with r²SCAN.", "The strongest bonds set the cubic forces' share, which says little of a loosely held atom.", "The carriers' medians are weighted by the heat that each mode carries, and that of the free path needn't be the product of the other two. These medians follow whichever modes still carry the heat, so more scattering can raise them.", "Branches are counted from the lowest at each wavevector.", "The phonons' mesh has 729 wavevectors, and a listed mode's share of the heat is that of all its equivalent wavevectors together. The modes nearest Γ also stand for the longer waves that the mesh misses, so their shares, and those of the lowest frequencies, depend on the mesh. The four-phonon rates are sampled at random, so the lifetime and share of a mode that is scattered mostly that way can be far off.", "Tunnelling between branches is in the conductivity, and is left out of the shares of the heat and of the medians.", "An element's sites are numbered in the order in which the structure lists them.", "Wavevectors q are in the reciprocal axes of the conventional cell.", "The values leave out spin–orbit coupling.", "The remaining notes are on the crystal's structure and ground state.", "r²SCAN puts Cu's and Ag's filled d levels too high, so such a compound's gap is typically 0.8 to 1.5 eV too narrow, and can close.", "With spin–orbit coupling a gap in r²SCAN is usually too narrow, so it needn't be nearer the real one than the gap without."], "caution": "Some of these results are doubtful; see the notes after them.", "structure": {"cell": {"a": 5.444, "c": 13.562}, "sites": [["Ag", "3a", 0, 0, 0], ["Ta", "3a", 0, 0, 0.2574], ["W", "3a", 0, 0, 0.7561], ["O", "9b", 0.0035, 0.462, 0.4923], ["O", "9b", 0.1174, 0.777, 0.329]], "relaxed_in": "r²SCAN", "starting_structure": "a calculated one, made by putting other elements into a structure from the Materials Project or the Crystallography Open Database and relaxing it with the learned potential PET-OMat"}, "values": {"conductivity_W_per_m_K": 2.7, "conductivity_by_axis_W_per_m_K": {"a": 2.7, "b": 2.7, "c": 2.7}, "isotopically_pure_conductivity_W_per_m_K": 2.7, "conductivity_in_100_nm_grains_W_per_m_K": 2.6, "conductivity_by_axis_within_one_100_nm_grain_W_per_m_K": {"a": 2.6, "b": 2.6, "c": 2.5}, "frequency_below_which_heat_is_carried_in_100_nm_grains_cm-1": {"50%": 112, "90%": 358}, "percent_of_heat_by_the_lowest_three_branches_in_100_nm_grains": 32, "lattice_thermal_diffusivity_mm2_per_s": 0.91, "isochoric_heat_capacity_MJ_per_m3_K": 2.98, "heat_carriers": {"median_free_path_nm": 2.2, "median_speed_km_per_s": 2.7, "median_lifetime_ps": 0.88, "percent_of_heat_capacity_that_carries_half_the_heat": 6.6}, "frequency_below_which_heat_is_carried_cm-1": {"50%": 107, "90%": 350}, "percent_of_heat_by_frequency_cm-1": {"0 to 50": 23, "50 to 100": 21, "100 to 150": 23, "150 to 200": 6, "200 to 250": 4, "250 to 300": 7, "300 to 350": 6, "350 to 400": 5, "over 400": 5}, "percent_of_heat_by_branch": {"1": 12, "2": 13, "3": 10, "4": 6, "5": 13, "6": 8, "7 to 27": 38}, "modes_that_carry_the_most_heat": [{"branch": 3, "at": "q = (1/9, 0, 0)", "equivalent_wavevectors": 6, "frequency_cm-1": 43, "speed_km_per_s": 5.6, "lifetime_ps": 4.2, "percent_of_heat": 3.6}, {"branch": 2, "at": "q = (1/9, 0, 0)", "equivalent_wavevectors": 6, "frequency_cm-1": 26, "speed_km_per_s": 3.5, "lifetime_ps": 7.1, "percent_of_heat": 2.4}, {"branch": 3, "at": "q = (0, 0, 1/3)", "equivalent_wavevectors": 2, "frequency_cm-1": 46, "speed_km_per_s": 5.3, "lifetime_ps": 7.3, "percent_of_heat": 2.2}, {"branch": 1, "at": "q = (1/9, 0, 0)", "equivalent_wavevectors": 6, "frequency_cm-1": 20, "speed_km_per_s": 3.1, "lifetime_ps": 7.5, "percent_of_heat": 2.0}, {"branch": 2, "at": "q = (1/9, 0, 1/3)", "equivalent_wavevectors": 6, "frequency_cm-1": 32, "speed_km_per_s": 2.7, "lifetime_ps": 9.2, "percent_of_heat": 1.7}, {"branch": 2, "at": "q = (0, 1/9, 1/3)", "equivalent_wavevectors": 6, "frequency_cm-1": 30, "speed_km_per_s": 2.4, "lifetime_ps": 10, "percent_of_heat": 1.4}, {"branch": 3, "at": "q = (1/9, 0, 1/3)", "equivalent_wavevectors": 6, "frequency_cm-1": 60, "speed_km_per_s": 4.6, "lifetime_ps": 2.3, "percent_of_heat": 1.2}, {"branch": 1, "at": "q = (0, 1/9, 1/3)", "equivalent_wavevectors": 6, "frequency_cm-1": 29, "speed_km_per_s": 2.4, "lifetime_ps": 8.2, "percent_of_heat": 1.2}], "heat_capacity_weighted_anharmonic_linewidth_percent_of_frequency": 6.6, "cubic_forces_at_classical_thermal_displacements_percent_of_harmonic": 21, "four_phonon_percent_of_heat_carrying_phonons_scattering": 18, "tunnelling_percent_of_conductivity": 30}, "ground_state": {"method": "r²SCAN", "program": "dft", "energy_above_hull_meV_per_atom": 26, "magnetic_order": "none"}, "notes_on_the_results": {"notes": ["The conductivity would be 17% higher without four-phonon scattering, and 2% lower in the relaxation-time approximation.", "Our own correction for the longest sound waves, which phono3py's mesh samples poorly, gives 5% of the conductivity.", "The grains' walls are taken to scatter every phonon. The conductivity in grains includes 0.81 W/(m K) of tunnelling, which was calculated again with the walls' scattering added to the modes' widths. The values by axis within one grain include tunnelling.", "Tunnelling isn't calculated again for the mean values without four-phonon scattering and with one isotope of each element, but is held at 0.81 W/(m K).", "By the fitted force constants, the lowest optical mode at Γ is 69 cm⁻¹, with 86% of its kinetic energy on O (53% on O1 and 34% on O2); and the lowest mode of the waves that double the cell, at q = (0, 1/2, 1), is 59 cm⁻¹, with 44% of its kinetic energy on Ta, 39% on W and 13% on O. A mode can be low because its atoms are heavy, so these shares needn't show which atom is held most loosely.", "At 600 K its phonons are strongly damped. Heat then also shifts their frequencies, which is left out, and can change the value by a third or more.", "A separate calculation of its harmonic spectrum, by frozen waves, found no imaginary mode at its own wavevectors."]}, "run_times": {"this_property": ["Drawing of randomly displaced supercells: 2 s on 4 vCPUs (AMD EPYC).", "r²SCAN single point, 160 runs: from 11 s (27 atoms, 9 k-points) to 28 s (45 atoms, 9 k-points) on 4 vCPUs (AMD EPYC), summing to 52 min.", "r²SCAN single point, 2 runs (45 atoms, 12 k-points): 12 s each on 16 vCPUs (AMD EPYC).", "r²SCAN DFPT permittivity and Born charges with their ground state (9 atoms, 5×5×5 k-mesh, further k-points of its own for the field's response): 19 s on 16 vCPUs (AMD EPYC).", "phono3py and FourPhonon, phonon Boltzmann transport with three-phonon scattering and randomly sampled four-phonon processes, after a fit of force constants to given forces (9 atoms, 729 three-phonon q-points): 6.4 min on 16 vCPUs (AMD EPYC).", "Together these used 5.3 vCPU-hours."]}}